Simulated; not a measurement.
{"material": "Sb(0001) on TaC(001) (rock salt structure)", "family": "metal films on conducting carbides and nitrides", "design": {"metal": "Sb(0001)", "substrate": "TaC(001)"}, "interface": "Sb(0001) on TaC(001) (rock salt structure)", "metal_structure": "α-arsenic", "model": "A clean film on a clean face, at 0 K. It is strained to a common cell with at least six of its atoms to a layer, and never to a smaller one or a multiple of that, even where the two lattices match, so it usually meets the face at many different sites. The work of adhesion is the work to part them, or twice the metal's surface energy if that is less. The contact angle follows from it by the Young–Dupré equation.", "method": "r²SCAN+rVV10 with PAW at 450 eV, in the DFT code. The learned potential PET-MAD searched for the face's reconstruction and the film's placing, and DFT relaxed the lowest that it found, with the ceramic's lower half held and the film's outer layers rigid. There is no dipole correction. Each material's crystal and surface energy, and an insulator's band edges, were calculated once beforehand, and aren't among this design's timed runs.", "check_against_measurements": {"summary": "The work of adhesion was compared with published wetting, mostly read at second hand (Samsonov 1980, Xiao 1996, Nicholas 1998, Frage 2002, and others). Nearly all is of liquid drops, whose works were divided by 0.78, the median ratio of the liquids' measured tensions to the calculated surface energies. Only six pairs on these crystals were scored, too few for a verdict. Changes between Ag, Cu, Co and Ni on TiN were 0.89 J/m² off, against 1.68 for predicting none. The one change of substrate was 2.7 J/m² off, against a single doubtful angle for Co on ZrN, so the least change is supported only for a change of metal. On TiN and TiC, Ag, Cu, Co and Sn came out 0.5 to 1.2 J/m² too high. Pairs that reacted in the laboratory or were disputed were left out, though some are allowed here, such as Co on TiC. The angle was not scored, and the height is unchecked. Those six are all on the rock salt structure. Two that were found later, Cu on Mo₂C and Ag on Ti₂SnC, were missed by 0.1 and 0.2 J/m². The second was calculated to wet fully, so its value is just twice silver's surface energy. The other structures are unchecked, as are films of Sb, Bi and compounds.", "properties": {"work of adhesion": {"bar": "missed, with an error in a change of 1.30 J/m² where at most 0.45 was allowed, on 4 independent changes where 8 were needed", "least_change_taken_as_resolved": "1.5 J/m²"}}}, "work_of_adhesion_J_per_m2": 0.6, "work_to_part_J_per_m2": 0.76, "work_to_part_before_sides_relax_J_per_m2": 0.92, "work_to_part_by_PET_MAD_J_per_m2": 0.35, "given_back_as_sides_relax_J_per_m2": {"film": 0.04, "ceramic": 0.12}, "contact_angle_degrees": 0, "metal_surface_energy_J_per_m2": 0.3, "ceramic_surface_energy_mean_of_both_faces_J_per_m2": 2.14, "first_layer_above_highest_ceramic_atom_angstrom": 2.81, "first_layer_to_nearest_ceramic_atom": {"Sb–C": {"least_angstrom": 2.88, "mean_angstrom": 3.2, "film_atoms": 7, "film_atoms_near_the_least": 4, "near_means_within_angstrom": 0.35}, "Sb–Ta": {"least_angstrom": 3.0, "mean_angstrom": 3.14, "film_atoms": 7, "film_atoms_near_the_least": 6, "near_means_within_angstrom": 0.35}}, "in_the_top_angstrom_of_a_cell_of_the_bare_face": "1 C and 1 Ta", "area_angstrom2": 109.1, "film_principal_strains": [0.0292, -0.0662], "angle_as_laid_between_film_shortest_in_plane_bond_and_face_shortest_repeat_degrees": 12.5, "k_mesh": [6, 1, 1], "crystals": ["Sb is indexed in R-3m, with a = 4.328 Å, c = 11.344 Å, as DFT relaxed it. It started from the Crystallography Open Database's entry 9009655, which PET-MAD relaxed first."], "structure_relaxed_by_PET_MAD": {"cell_angstrom": [[3.15, 3.15, 0.0], [-15.748, 18.898, 0.0], [0.0, 0.0, 30.126]], "elements": ["C", "C", "C", "C", "C", "C", "C", "C", "C", "C", "C", "Ta", "Ta", "Ta", "Ta", "Ta", "Ta", "Ta", "Ta", "Ta", "Ta", "Ta", "C", "C", "C", "C", "C", "C", "C", "C", "C", "C", "C", "Ta", "Ta", "Ta", "Ta", "Ta", "Ta", "Ta", "Ta", "Ta", "Ta", "Ta", "C", "C", "C", "C", "C", "C", "C", "C", "C", "C", "C", "Ta", "Ta", "Ta", "Ta", "Ta", "Ta", "Ta", "Ta", "Ta", "Ta", "Ta", "C", "C", "C", "C", "C", "C", "C", "C", "C", "C", "C", "Ta", "Ta", "Ta", "Ta", "Ta", "Ta", "Ta", "Ta", "Ta", "Ta", "Ta", "Sb", "Sb", "Sb", "Sb", "Sb", "Sb", "Sb", "Sb", "Sb", "Sb", "Sb", "Sb", "Sb", "Sb", "Sb", "Sb", "Sb", "Sb", "Sb", "Sb", "Sb", "Sb", "Sb", "Sb", "Sb", "Sb", "Sb", "Sb", "Sb", "Sb", "Sb", "Sb", "Sb", "Sb", "Sb", "Sb", "Sb", "Sb", "Sb", "Sb", "Sb", "Sb"], "positions_angstrom": [[-11.025, 17.322, 5.5], [-14.174, 17.322, 5.5], [-7.875, 14.172, 5.5], [-11.025, 14.172, 5.5], [-4.726, 11.023, 5.5], [-7.875, 11.023, 5.5], [-1.576, 7.873, 5.5], [-4.726, 7.873, 5.5], [1.574, 1.574, 5.5], [1.574, 4.724, 5.5], [-1.576, 4.724, 5.5], [-12.599, 15.747, 5.703], [-12.599, 18.897, 5.703], [-9.45, 12.598, 5.703], [-9.45, 15.747, 5.703], [-6.3, 9.448, 5.703], [-6.3, 12.598, 5.703], [-3.15, 6.298, 5.703], [-3.15, 9.448, 5.703], [3.149, 3.149, 5.703], [-0.001, 3.149, 5.703], [-0.001, 6.298, 5.703], [-12.599, 15.748, 7.799], [-12.599, 18.898, 7.799], [-9.449, 12.599, 7.799], [-9.449, 15.748, 7.799], [-6.299, 9.449, 7.799], [-6.299, 12.599, 7.799], [-3.15, 6.299, 7.799], [-3.15, 9.449, 7.799], [0.0, 0.0, 7.799], [-0.0, 3.15, 7.799], [-0.0, 6.299, 7.799], [-11.024, 17.323, 7.799], [-14.173, 17.323, 7.799], [-7.874, 14.173, 7.799], [-11.024, 14.173, 7.799], [-4.724, 11.024, 7.799], [-7.874, 11.024, 7.799], [-1.575, 7.874, 7.799], [-4.724, 7.874, 7.799], [1.575, 1.575, 7.799], [1.575, 4.724, 7.799], [-1.575, 4.724, 7.799], [-11.027, 17.328, 10.041], [-14.17, 17.321, 10.085], [-7.863, 14.165, 10.033], [-11.026, 14.178, 10.022], [-4.725, 11.026, 10.091], [-7.87, 11.022, 10.071], [-1.581, 7.882, 10.025], [-4.723, 7.874, 10.074], [1.574, 1.578, 10.088], [1.584, 4.719, 10.048], [-1.57, 4.722, 10.02], [-12.62, 15.772, 9.99], [-12.621, 18.921, 10.022], [-9.437, 12.59, 9.978], [-9.444, 15.747, 9.963], [-6.293, 9.444, 10.033], [-6.272, 12.575, 10.012], [-3.162, 6.314, 9.976], [-3.178, 9.478, 10.01], [0.023, -0.02, 10.026], [0.025, 3.129, 9.993], [0.006, 6.296, 9.961], [-12.576, 15.726, 12.319], [-12.591, 18.891, 12.374], [-9.47, 12.621, 12.293], [-9.439, 15.74, 12.267], [-6.296, 9.446, 12.385], [-6.313, 12.614, 12.358], [-3.122, 6.273, 12.283], [-3.134, 9.433, 12.356], [3.144, 3.156, 12.379], [-0.022, 3.174, 12.326], [-0.007, 6.308, 12.265], [-11.005, 17.305, 12.119], [-14.159, 17.311, 12.229], [-7.881, 14.183, 12.106], [-11.019, 14.172, 12.092], [-4.726, 11.026, 12.241], [-7.894, 11.045, 12.176], [-1.558, 7.86, 12.094], [-4.698, 7.849, 12.195], [1.56, 1.592, 12.229], [1.563, 4.739, 12.128], [-1.574, 4.728, 12.088], [-10.616, 20.062, 15.233], [-6.512, 19.104, 15.327], [-21.282, 33.873, 15.304], [-15.452, 24.891, 15.323], [-11.42, 24.01, 15.269], [-20.47, 29.914, 15.279], [-16.519, 29.117, 15.187], [-8.25, 20.844, 16.793], [-7.289, 16.734, 16.854], [-22.14, 31.583, 16.876], [-13.126, 25.718, 16.879], [-12.266, 21.706, 16.84], [-18.145, 30.738, 16.844], [-17.248, 26.698, 16.71], [-9.997, 22.585, 19.334], [-9.098, 18.535, 19.334], [-8.198, 14.486, 19.334], [-14.947, 27.534, 19.334], [-14.047, 23.485, 19.334], [-19.896, 32.484, 19.334], [-18.996, 28.434, 19.334], [-10.747, 20.185, 20.844], [-6.698, 19.285, 20.844], [-21.546, 34.134, 20.844], [-15.697, 25.135, 20.844], [-11.647, 24.235, 20.844], [-20.646, 30.084, 20.844], [-16.597, 29.184, 20.844], [-8.348, 20.935, 23.116], [-7.448, 16.886, 23.116], [-22.296, 31.734, 23.116], [-13.297, 25.885, 23.116], [-12.397, 21.835, 23.116], [-18.246, 30.834, 23.116], [-17.347, 26.784, 23.116], [-9.997, 22.585, 24.626], [-9.098, 18.535, 24.626], [-8.198, 14.486, 24.626], [-14.947, 27.534, 24.626], [-14.047, 23.485, 24.626], [-19.896, 32.484, 24.626], [-18.996, 28.434, 24.626]]}, "structure_relaxed_by_DFT": {"cell_angstrom": [[3.15, 3.15, 0.0], [-15.748, 18.898, 0.0], [0.0, 0.0, 30.126]], "elements": ["C", "C", "C", "C", "C", "C", "C", "C", "C", "C", "C", "Ta", "Ta", "Ta", "Ta", "Ta", "Ta", "Ta", "Ta", "Ta", "Ta", "Ta", "C", "C", "C", "C", "C", "C", "C", "C", "C", "C", "C", "Ta", "Ta", "Ta", "Ta", "Ta", "Ta", "Ta", "Ta", "Ta", "Ta", "Ta", "C", "C", "C", "C", "C", "C", "C", "C", "C", "C", "C", "Ta", "Ta", "Ta", "Ta", "Ta", "Ta", "Ta", "Ta", "Ta", "Ta", "Ta", "C", "C", "C", "C", "C", "C", "C", "C", "C", "C", "C", "Ta", "Ta", "Ta", "Ta", "Ta", "Ta", "Ta", "Ta", "Ta", "Ta", "Ta", "Sb", "Sb", "Sb", "Sb", "Sb", "Sb", "Sb", "Sb", "Sb", "Sb", "Sb", "Sb", "Sb", "Sb", "Sb", "Sb", "Sb", "Sb", "Sb", "Sb", "Sb", "Sb", "Sb", "Sb", "Sb", "Sb", "Sb", "Sb", "Sb", "Sb", "Sb", "Sb", "Sb", "Sb", "Sb", "Sb", "Sb", "Sb", "Sb", "Sb", "Sb", "Sb"], "positions_angstrom": [[-11.025, 17.322, 5.5], [-14.174, 17.322, 5.5], [-7.875, 14.172, 5.5], [-11.025, 14.172, 5.5], [-4.726, 11.023, 5.5], [-7.875, 11.023, 5.5], [-1.576, 7.873, 5.5], [-4.726, 7.873, 5.5], [1.574, 1.574, 5.5], [1.574, 4.724, 5.5], [-1.576, 4.724, 5.5], [-12.599, 15.747, 5.703], [-12.599, 18.897, 5.703], [-9.45, 12.598, 5.703], [-9.45, 15.747, 5.703], [-6.3, 9.448, 5.703], [-6.3, 12.598, 5.703], [-3.15, 6.298, 5.703], [-3.15, 9.448, 5.703], [3.149, 3.149, 5.703], [-0.001, 3.149, 5.703], [-0.001, 6.298, 5.703], [-12.599, 15.748, 7.799], [-12.599, 18.898, 7.799], [-9.449, 12.599, 7.799], [-9.449, 15.748, 7.799], [-6.299, 9.449, 7.799], [-6.299, 12.599, 7.799], [-3.15, 6.299, 7.799], [-3.15, 9.449, 7.799], [0.0, 0.0, 7.799], [0.0, 3.15, 7.799], [0.0, 6.299, 7.799], [-11.024, 17.323, 7.799], [-14.173, 17.323, 7.799], [-7.874, 14.173, 7.799], [-11.024, 14.173, 7.799], [-4.724, 11.024, 7.799], [-7.874, 11.024, 7.799], [-1.575, 7.874, 7.799], [-4.724, 7.874, 7.799], [1.575, 1.575, 7.799], [1.575, 4.724, 7.799], [-1.575, 4.724, 7.799], [-11.036, 17.328, 10.051], [-14.185, 17.336, 10.056], [-7.868, 14.166, 10.042], [-11.031, 14.178, 10.032], [-4.73, 11.028, 10.062], [-7.875, 11.017, 10.064], [-1.584, 7.877, 10.033], [-4.736, 7.886, 10.04], [1.573, 1.573, 10.066], [1.576, 4.717, 10.058], [-1.577, 4.726, 10.036], [-12.637, 15.779, 9.964], [-12.617, 18.919, 10.001], [-9.437, 12.585, 9.946], [-9.45, 15.746, 9.944], [-6.302, 9.451, 10.018], [-6.28, 12.571, 9.992], [-3.178, 6.32, 9.95], [-3.184, 9.484, 9.987], [0.005, -0.008, 10.019], [0.016, 3.126, 9.971], [0.012, 6.288, 9.941], [-12.588, 15.734, 12.266], [-12.594, 18.891, 12.302], [-9.475, 12.622, 12.238], [-9.443, 15.74, 12.204], [-6.301, 9.448, 12.318], [-6.312, 12.608, 12.288], [-3.136, 6.284, 12.23], [-3.143, 9.441, 12.28], [3.143, 3.154, 12.314], [-0.021, 3.167, 12.266], [-0.028, 6.324, 12.214], [-11.007, 17.302, 12.129], [-14.165, 17.312, 12.213], [-7.888, 14.184, 12.106], [-11.025, 14.172, 12.09], [-4.735, 11.032, 12.228], [-7.904, 11.049, 12.197], [-1.569, 7.865, 12.088], [-4.711, 7.857, 12.18], [1.551, 1.596, 12.224], [1.547, 4.748, 12.16], [-1.585, 4.732, 12.095], [-10.604, 20.037, 15.203], [-6.554, 19.135, 15.057], [-21.256, 33.844, 15.143], [-15.285, 24.724, 15.019], [-11.39, 23.979, 15.243], [-20.464, 29.902, 15.255], [-16.564, 29.143, 14.989], [-8.23, 20.809, 16.704], [-7.3, 16.733, 16.594], [-22.16, 31.598, 16.77], [-13.11, 25.699, 16.756], [-12.253, 21.689, 16.792], [-18.129, 30.713, 16.782], [-17.177, 26.602, 16.277], [-9.994, 22.587, 19.097], [-9.094, 18.538, 19.097], [-8.194, 14.488, 19.097], [-14.944, 27.537, 19.097], [-14.044, 23.487, 19.097], [-19.893, 32.486, 19.097], [-18.993, 28.437, 19.097], [-10.744, 20.188, 20.607], [-6.695, 19.288, 20.607], [-21.543, 34.136, 20.607], [-15.694, 25.137, 20.607], [-11.644, 24.237, 20.607], [-20.643, 30.086, 20.607], [-16.594, 29.186, 20.607], [-8.345, 20.937, 22.878], [-7.445, 16.888, 22.878], [-22.293, 31.736, 22.878], [-13.294, 25.887, 22.878], [-12.394, 21.837, 22.878], [-18.243, 30.836, 22.878], [-17.344, 26.787, 22.878], [-9.994, 22.587, 24.389], [-9.094, 18.538, 24.389], [-8.194, 14.488, 24.389], [-14.944, 27.537, 24.389], [-14.044, 23.487, 24.389], [-19.893, 32.486, 24.389], [-18.993, 28.437, 24.389]]}, "work_of_adhesion_is_capped": "The calculated work to part is larger than the metal's own work of cohesion, so the work of adhesion is the latter. The work to part is the interface's, and a margin of under about 0.1 J/m² doesn't settle which would break first.", "run_times": ["search of a film's placings with PET-MAD (130 atoms): 68 s on 16 vCPUs (Intel Xeon).", "r²SCAN+rVV10 relaxation of a slab, 5 runs (42 to 130 atoms): 29 to 514 s each on 16 vCPUs (AMD EPYC, Intel Xeon)."]}